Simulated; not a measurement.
{"formula": "TlScS2", "space_group": "P6_3/mmc", "property": "Seebeck coefficient against doping and temperature", "of": {"carriers": "holes"}, "method": {"name": "Boltzmann equation at a constant relaxation time, on r²SCAN's bands with spin–orbit coupling", "program": "The DFT code and BoltzTraP2 26.3.1", "known_error": "In our tests on 18 doped crystals with gaps under 1 eV in r²SCAN, it missed 76 measured coefficients by 24 μV/K in the median, and nine in ten by under 100. Our checks add no k-points between the lines that a note describes, so a value can occasionally be off by several times what they show, above all where many bands cross near an edge, as in a supercell."}, "notes": ["Each mass is that of one parabolic band with as many holes and the same conductivity or Seebeck coefficient. Those are of the holes alone, and count the undoped crystal's own among them.", "The values without an axis are for grains of all orientations side by side.", "While one sign of carrier conducts, the coefficient depends on how the relaxation time changes with energy, and not on its length. The second set of values has scattering in proportion to the density of states, which in doped crystals missed measurements by more, nearly always falling short, and sometimes had the wrong sign.", "The highest power factor is sought among the dopings of 10¹⁷ to 10²¹ per cm³ that give the coefficient the carriers' own sign, and leave the Fermi level within 0.5 eV of the gap.", "Doping only moves the Fermi level in the static crystal's bands, which is crude at 10²¹ per cm³. Phonon drag and polarons are left out, and whether the crystal can be so doped or so heated isn't calculated.", "The remaining notes are on the crystal's structure and ground state.", "With spin–orbit coupling a gap in r²SCAN is usually too narrow, so it needn't be nearer the real one than the gap without."], "caution": "Some of these results are doubtful; see the notes after them.", "structure": {"cell": {"a": 3.785, "c": 14.961}, "sites": [["Tl", "2c", "1/3", "2/3", 0.25], ["Sc", "2a", 0, 0, 0], ["S", "4f", "1/3", "2/3", 0.5945]], "relaxed_in": "r²SCAN", "starting_structure": "a calculated one from the Materials Project"}, "values": {"net_doping_per_cm3": [1e+18, 1e+19, 1e+20, 1e+21], "seebeck_coefficient_microvolt_per_K": {"300 K": [394, 203, 65, null], "600 K": [484, 289, 118, null], "900 K": [500, 342, 160, null]}, "seebeck_coefficient_with_scattering_by_density_of_states_microvolt_per_K": {"300 K": [349, 162, 38, null], "600 K": [434, 240, 78, null], "900 K": [475, 289, 111, null]}, "seebeck_coefficient_by_axis_microvolt_per_K": {"a": {"300 K": [399, 209, 70, null], "600 K": [494, 299, 128, null], "900 K": [462, 354, 173, null]}, "c": {"300 K": [392, 201, 62, null], "600 K": [479, 284, 114, null], "900 K": [520, 335, 153, null]}}, "conductivity_over_relaxation_time_1e18_per_ohm_m_s": {"300 K": [0.077, 0.76, 6.7, null], "600 K": [0.071, 0.7, 6.5, null], "900 K": [0.074, 0.66, 6.2, null]}, "conductivity_over_relaxation_time_by_axis_1e18_per_ohm_m_s": {"a": {"300 K": [0.035, 0.35, 3.4, null], "600 K": [0.035, 0.35, 3.4, null], "900 K": [0.039, 0.34, 3.4, null]}, "c": {"300 K": [0.16, 1.6, 13, null], "600 K": [0.14, 1.4, 13, null], "900 K": [0.14, 1.3, 12, null]}}, "undoped_seebeck_coefficient_microvolt_per_K": {"600 K": 491, "900 K": 329}, "undoped_seebeck_coefficient_with_scattering_by_density_of_states_microvolt_per_K": {"600 K": 823, "900 K": 556}, "undoped_seebeck_coefficient_by_axis_microvolt_per_K": {"a": {"600 K": 64, "900 K": 28}, "c": {"600 K": 828, "900 K": 584}}, "undoped_conductivity_over_relaxation_time_1e18_per_ohm_m_s": {"600 K": 0.0006, "900 K": 0.026}, "undoped_conductivity_over_relaxation_time_by_axis_1e18_per_ohm_m_s": {"a": {"600 K": 0.00039, "900 K": 0.018}, "c": {"600 K": 0.001, "900 K": 0.042}}, "undoped_carriers_of_each_sign_per_cm3": {"600 K": 6700000000000000.0, "900 K": 3.1e+17}, "fermi_level_below_the_valence_band_top_eV": {"300 K": [-0.05, 0.02, 0.16, null], "600 K": [-0.16, -0.04, 0.14, null], "900 K": [-0.29, -0.11, 0.11, null]}, "conductivity_mass_in_electron_masses": {"300 K": [0.37, 0.37, 0.42, null], "600 K": [0.4, 0.4, 0.43, null], "900 K": [0.42, 0.43, 0.45, null]}, "seebeck_mass_in_electron_masses": {"300 K": [0.46, 0.46, 0.48, null], "600 K": [0.46, 0.47, 0.48, null], "900 K": [0.47, 0.47, 0.48, null]}, "highest_power_factor_over_relaxation_time_1e10_W_per_m_K2_s": {"300 K": 3.5, "600 K": 9.2, "900 K": 16}, "doping_at_that_power_factor_per_cm3": {"300 K": 2e+19, "600 K": 7e+19, "900 K": 1e+20}, "seebeck_coefficient_at_that_power_factor_microvolt_per_K": {"300 K": 139, "600 K": 138, "900 K": 144}, "gap_of_these_bands_eV": 0.98}, "ground_state": {"method": "r²SCAN", "program": "dft", "energy_above_hull_meV_per_atom": 0, "magnetic_order": "none"}, "notes_on_the_results": {"notes": ["The undoped crystal's own electrons and holes change the coefficient by 10 μV/K or more up to 10¹⁸ per cm³ at 900 K, and the second set's often at heavier doping and lower temperature too. Those values hang on the gap, and on giving electrons and holes the same relaxation time. r²SCAN usually makes a gap too narrow. HSE06 gives these bands a gap of 1.27 eV.", "The bands have a gap of 0.98 eV, against a gap of 1.20 eV without spin–orbit coupling.", "The sums count the calculated bands' states within 1.2 eV of the band edges, with BoltzTraP2's limit on the Fermi function's argument (fd._FD_XMAX) set to 60. For the second set, our script finds the mean squared velocity at each energy in bins of 0.005 meV, on up to eight randomly shifted k-meshes.", "BoltzTraP2 interpolated the bands from 221 k-points that symmetry leaves distinct, and misses further points near the edges by about 1 meV. The crystal's lattice planes lie up to 15.0 Å apart, so each k-point near a band edge was put on a line of 12 across the zone, at right angles to those planes. As a check, the sums were repeated with lines of half as many, and with a Fourier series that is smoother from one line to the next, each time with other random shifts. That changes the given tables of Seebeck coefficients and conductivities by 4% or less, with a coefficient's size taken as at least 86 μV/K and at most 500.", "The undoped values hang on the gap, and the coefficient above all on the assumption that electrons and holes have the same relaxation time. At 600 K they hold only for a perfect crystal, since a real one's defects can outnumber so few carriers. At 300 K so few carriers cross the gap that they aren't given.", "A null Seebeck coefficient at one doping is where the Fermi level would lie over 0.5 eV beyond the gap, which wasn't calculated.", "The remaining notes are on the crystal's structure and ground state.", "Without spin–orbit coupling, a narrow gap in r²SCAN of a compound of Sb, Te, Hg or Tl can be too wide as well as too narrow."]}, "run_times": {"this_property": ["r²SCAN+SOC single point with band energies, 2 runs (8 atoms, 72 k-points): 9 s (bands at 28 k-points) and 12 s (bands at 102 k-points) on 16 vCPUs (AMD EPYC).", "r²SCAN+SOC single point with band energies (8 atoms, 72 k-points, bands at 13 k-points): 23 s on 4 vCPUs (Intel Xeon).", "r²SCAN+SOC single point with band energies (8 atoms, 72 k-points, bands at 124 k-points): 1.9 min on 4 vCPUs (Intel Xeon).", "BoltzTraP2, band interpolation and Boltzmann transport, 3 runs (8 atoms, 9 bands): from 12 s (221 irreducible k-points) to 17 s (146 irreducible k-points) on 4 vCPUs (AMD EPYC), summing to 43 s.", "Together these used 17 vCPU-minutes."]}}